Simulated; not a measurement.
{"formula": "CuCr4Se8", "space_group": "F-43m", "property": "electric field gradients and quadrupole couplings", "method": {"name": "r²SCAN", "program": "dft", "known_error": "In our tests on 74 crystals, none a known magnet or with a U, 83 quadrupole couplings lay typically 10% from the measured ones, but small ones can be far off, and in four salts with nearly degenerate d orbitals Fe's Mössbauer splittings were mostly 1.6 to 3 times too large."}, "notes": ["The gradients are for atoms at rest. Vzz is the tensor's principal value of largest size. A coupling is the size of eQVzz/h, for the isotope's tabulated quadrupole moment Q (Stone, IAEA, INDC(NDS)-0833, 2021). A site's number counts its element's sites in the structure's order.", "The gradients are those of the magnetic state, whose order, uneven filling of the orbitals or slight distortion can give a site a gradient or an asymmetry that the structure's symmetry forbids. Where it makes a site's atoms differ, the largest is given. An NQR line leaves out the hyperfine field of that order, which would split it.", "The remaining notes are on the crystal's structure and ground state.", "Without a U, r²SCAN can turn an insulating sulfide or selenide with moments into a metal, as r²SCAN did GaV₄S₈ in our tests, though most such metals had no gap in HSE06 either.", "r²SCAN can give a metal moments that are too large, or that the real one lacks, and can choose the wrong order."], "caution": "Some of these results are doubtful; see the notes after them.", "values": {"sites": {"Cu": {"Vzz_1e21_V_per_m2": 0.0}, "Cr": {"Vzz_1e21_V_per_m2": 0.71, "asymmetry": 0.0, "Vzz_axis": "along ⟨111⟩", "isotope": "53Cr", "quadrupole_coupling_size_MHz": 2.56, "highest_NQR_line_MHz": 1.28}, "Se1": {"Vzz_1e21_V_per_m2": 1.51, "asymmetry": 0.0}, "Se2": {"Vzz_1e21_V_per_m2": -6.34, "asymmetry": 0.0}}}, "structure": {"cell": {"a": 10.24}, "sites": [["Cu", "4a", 0, 0, 0], ["Cr", "16e", 0.3808, 0.3808, 0.3808], ["Se", "16e", 0.1325, 0.1325, 0.1325], ["Se", "16e", 0.6226, 0.6226, 0.6226]], "relaxed_in": "r²SCAN", "starting_structure": "a guess, made by putting other elements into a known structure and scaling its cell"}, "ground_state": {"method": "r²SCAN", "program": "dft", "energy_above_hull_meV_per_atom": 22, "magnetic_order": "ferromagnetic"}, "notes_on_the_results": {"notes": ["Among the atoms of Cr, Vzz lies along 4 different directions.", "By Löwdin's projections, Cr's d orbitals hold 4.79 electrons, and dxy + dx²−y² − (dxz + dyz)/2 − dz² is −0.02, with z along the axis of Vzz. These counts move charge from anions to cations, so they compare only between sites with like neighbours, and to about 0.03 electron. A positive imbalance makes Vzz more positive, but uneven p orbitals, which aren't counted, often outweigh it.", "At Se1 and Se2, a coarser mesh of k-points may change the gradient by up to a quarter, or by 0.04 × 10²¹ V/m² where it is small."]}, "run_times": {"this_property": ["r²SCAN single point with electric field gradients (13 atoms, 9×9×9 k-mesh, spin-polarised): 29 s on 16 vCPUs (AMD EPYC).", "r²SCAN single point with electric field gradients (13 atoms, 7×7×7 k-mesh, spin-polarised): 3.2 min on 4 vCPUs (Intel Xeon).", "r²SCAN single point (13 atoms, 7×7×7 k-mesh, spin-polarised): 2.9 min on 4 vCPUs (Intel Xeon).", "Together these used 32 vCPU-minutes."]}}